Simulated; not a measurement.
{"formula": "Y3Zr", "space_group": "P-6m2", "property": "orbital make-up of the electronic states", "method": {"name": "r²SCAN, with Löwdin's projections of the states", "program": "our DFT code", "known_error": "In our tests on 61 crystals, our DFT code and VASP agreed within 0.05 eV on a centre and 1 point on a share nine times in ten, but another choice of orbitals often changes a share by 10 to 60% of itself, and typically moves a centre by 0.1 eV, or by 0.3 for an early metal's d and 0.7 for a metal's p."}, "notes": ["Our DFT code projects the states on free atoms' orbitals, made orthogonal by Löwdin's method, and our own script averages over energy, so counts and shares are approximate.", "A shell's centre is the mean energy of the middle 80% of its filled states, over all its element's atoms, and its marks are the means around their 10% and 90% points. Its count includes its share of the bonds, so a formally empty shell has one too.", "Energies are from the Fermi level, and states are counted down to −17 eV. A shell may have gaps between its marks, so its centre is a mean and needn't be a level. Weight in a distant band can pull a mark far out, and the centre too.", "Densities of states are of both spins, and are converged to about 5%, except beside narrow peaks and in dips. Those at the Fermi level are averaged over about 0.1 eV, so beside a steep edge they take in its tail.", "The rest of the states lies in shells that aren't named, such as most elements' outer s, or in no orbital, as between the atoms. Most metals' empty p shells aren't projected on, so their neighbours' counts and shares take in part of that weight.", "The d shell of Y is wide enough to take in part of the neighbours' states, so its weight in the filled states and at the Fermi level can be too high.", "The remaining notes are on the crystal's structure and ground state.", "r²SCAN can give a metal moments that are too large, or that the real one lacks, and can choose the wrong order."], "structure": {"cell": {"a": 3.55, "c": 11.203}, "sites": [["Y", "1a", 0, 0, 0], ["Y", "2h", "1/3", "2/3", 0.2667], ["Zr", "1b", 0, 0, 0.5]], "relaxed_in": "r²SCAN", "starting_structure": "a calculated one from the Alexandria database"}, "values": {"filled_shells": {"Y 4d": {"electrons_per_atom": 2.1, "centre_eV": -1.0, "lower_mark_eV": -2.1, "upper_mark_eV": -0.2}, "Zr 4d": {"electrons_per_atom": 3.0, "centre_eV": -0.99, "lower_mark_eV": -2.0, "upper_mark_eV": -0.2}}, "states_at_the_fermi_level_per_eV_per_atom": 0.77, "mean_states_per_eV_per_atom_in_ranges_from_the_fermi_level": {"−1.5 to 0 eV": 1.32, "−0.3 to 0 eV": 1.16, "0 to 0.3 eV": 0.71, "0 to 1.5 eV": 1.39}, "shares_at_the_fermi_level_percent": {"Y 4d": 58, "Zr 4d": 31, "the rest": 11}, "states_at_the_fermi_level_per_eV_per_atom_of_its_element": {"Y 4d": 0.59, "Zr 4d": 0.94}}, "ground_state": {"method": "r²SCAN", "program": "our DFT code", "energy_above_hull_meV_per_atom": 78, "magnetic_order": "antiferromagnetic"}, "notes_on_the_results": {"notes": ["Within 1.5 eV of the Fermi level the density of states, per eV and atom and averaged over about 0.1 eV, is highest (2.25) at the upper end of that range. Within 1.5 eV of the Fermi level it is lowest (0.63) at +0.10 eV."]}, "run_times": {"this_property": ["Our DFT code, r²SCAN single point with density of states (8 atoms, 432 k-points, 1,323-point k-mesh for the density of states, spin-polarised): 62 s on 16 vCPUs (AMD EPYC)."]}}